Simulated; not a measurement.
{"subject": "A step of wet etching: the Ge–O bond of Ge(OH)₂F–OGe(OH)₃, attacked in water by water, with 3 further water molecules", "context": "The cluster is a free molecule that stands for one site of GeO₂, with no lattice to hold it. The etchant is met in rinses and every aqueous bath. Clusters and etchants are crossed systematically, so this needn't be a workable etch, and one step's rate isn't a film's etch rate.", "cluster_smiles": "[OH][Ge]([OH])([OH])[O:2][Ge:1]([OH])([OH])[F]", "etchant_smiles": "[OH2:3]", "numbered_atoms": "1 is the centre, 2 leaves it, and 3 or an atom like it attacks. Protons on N, O, S and halogens are free to move, so the names are of the starting forms.", "total_charge": 0, "method": {"search": "A learned potential (OrbMol-v2), with a correction for the solvent that we fitted to DFT, searched at random for the complexes, intermediates and saddles, with protons passing directly or by way of the other molecules. It kept only paths on which the named etchant breaks the named bond, though a water may bind the centre too, and which leave the cluster's other bonds whole. So an attack by another of the molecules, on another bond or on a capping group may be faster. Most of that search ran on a quicker network that we taught to copy the potential, which then refined the lowest. All structures are closed shells, so no path by way of radicals, or of the solid's own electrons and holes, was searched.", "structures_and_vibrations": "B3LYP-D4 in PySCF, in a C-PCM continuum of water with SMD's radii (but at least 2 Å for metals), then converged the lowest candidates, followed each saddle downhill to both its ends by relaxations in short steps, and gave the vibrations, by differences of its forces. Its basis is def2-SVP on H to F, and def2-TZVP on heavier atoms without the main groups' f functions, with diffuse functions on N, chalcogens and halogens. Every structure, vibration and energy here is from DFT or beyond. ", "energies": "Final energies are single points by PySCF, in the def2-TZVPD basis with density fitting, in SMD's continuum of water at 25 °C, with SMD18's radii for Br and I and at least 2 Å for each metal. Elements past Kr have def2's scalar-relativistic core potentials, and there is no other relativity, no spin–orbit coupling and no counterpoise correction. The second continuum is C-PCM, with 1.2 times the van der Waals radii (1.32 Å for H, and at least 2.4 Å for metals) and no surface tensions. The values in a vacuum are on the same structures. There most ions with two or more negative charges don't bind their last electrons, which only the basis holds in. CCSD(T) is a composite estimate of its basis limit in a vacuum, with ωB97M-V's solvation energy added: Hartree–Fock in quadruple zeta, MP2's correlation extrapolated from triple and quadruple zeta (both by PySCF), and Psi4's DLPNO-CCSD(T) less its local MP2 in triple zeta, with its normal cut-offs, but for a tight one on pairs and looser ones on triples. The bases are jun-cc-pV(n+d)Z for H, B to F and Al to Cl, cc-pwCVnZ for the d block, and aug-cc-pwCVnZ less its highest diffuse shell for the heavier p block, with core potentials from Cu on. The d block's outer cores and the heavier p block's d shells are correlated, and other cores are frozen. On 14 small reactions of ours, the local approximation was 0.014 eV (0.6% of their mean size) from canonical CCSD(T) on average, and at most 0.04 eV (3%), and bound every complex a little too weakly.", "charges_and_bond_orders": "Charges, Wiberg's bond orders (both in intrinsic atomic orbitals) and frontier levels are ωB97M-V's in SMD. Atoms are numbered by their lines in that point's own structure, and angles are in degrees.", "free_energies": "A free energy adds to each method's energy the zero-point and thermal terms of a rigid rotor and harmonic oscillator, with Grimme's free-rotor entropy for soft modes, at 1 mol/L. Each state is the lowest arrangement that was found for it, with no symmetry number or entropy of conformers, so values are for one bond. Changes of conformer and of hydrogen bonds, the moves of protons away from an intermediate's centre or within the reactants' and products' complexes, and a metal's uptake of water are all taken to be fast.", "barriers_and_rates": "The barrier is the largest rise in free energy along the path, from the separate reactants, their complex, or any intermediate that is reached before that rise's top. B3LYP-D4, with estimated thermal terms, judges which minima off the path are so reached. But where such a minimum seemed deep enough to raise the barrier, and its way in lay within about 30 kJ/mol of that top, ωB97M-V at 25 °C settles it for all methods. Every method's barrier is along the path that is lowest by ωB97M-V, which needn't be its own lowest. Rates are Eyring's, with no tunnelling or recrossing. The continuum is that of pure water at 25 °C at every temperature, which is a rough stand-in for a hot or concentrated bath, and its own entropy is counted in the energy. Bringing molecules together costs a gas's entropy here, so a barrier from the separate reactants probably grows too fast with temperature, by roughly 15 kJ/mol in 100 K, and these rates give no reliable activation energy."}, "known_errors": "These calculations missed their check against measurements, in every method. On 31 measured rates of molecules in water, ωB97M-V's barriers are 13 kJ/mol (17%) off on average, which is over a hundredfold in rate. It orders 49 of 53 clearly different pairs of molecules' rates rightly, but its differences are about as far off as the measured ones are large. Against 19 etch rates of Si, Ge and their compounds, each taken as one site's barrier, it's 27 kJ/mol (30%) off, and orders only 16 of 21 clear pairs rightly, so it doesn't predict selectivities. Its 22 activation energies are 30 kJ/mol (51%) too low on average. No molecule tested an oxidation, fluoride's attack on Si, or any bond of Si or Ge but Si–O, and nothing tested HfO₂, ZrO₂, a low-k film or any III–V compound but AlN. In our own tests, three new searches in place of the one, with an earlier and less thorough way of following them up, moved 102 barriers by 4 kJ/mol (6%) on average, 13 of them by over 10, and by at most 26. Converging and vibrating the structures again in a triple-zeta basis on every atom moved 21 smaller cases' barriers by 1.2 kJ/mol (1.4%) on average, and by at most 4. The forces leave out the grid's response. Adding it, on a finer grid, moved 34 structures' free energies by 0.3 kJ/mol on average (0.4% of a typical barrier), and by at most 3.", "separate_reactants": {"about": "The zero of every level is the cluster alone at 1 mol/L, and the etchant together with its waters at 13.8 mol/L, which is pure water's 55.3 shared among such clusters, each in the continuum.", "cluster": {"centre": "Ge6", "centre's_charge": 1.86, "centre's_neighbours": [{"atoms": "Ge6–O5", "group": "O(Ge), which leaves", "length_ang": 1.763, "bond_order": 0.77, "charge": -0.94, "hydrogen_bonds_accepted": 0}, {"atoms": "Ge6–O7", "group": "OH", "length_ang": 1.755, "bond_order": 0.82, "charge": -0.85, "hydrogen_bonds_accepted": 0, "angle_from_the_leaving_atom": 114}, {"atoms": "Ge6–O8", "group": "OH", "length_ang": 1.757, "bond_order": 0.82, "charge": -0.86, "hydrogen_bonds_accepted": 0, "angle_from_the_leaving_atom": 113}, {"atoms": "Ge6–F9", "group": "F", "length_ang": 1.762, "bond_order": 0.62, "charge": -0.57, "hydrogen_bonds_accepted": 0, "angle_from_the_leaving_atom": 105}], "highest_filled_eV": -11.719, "lowest_empty_eV": 0.201}, "etchant_with_its_waters": {"molecules": "4 H₂O", "highest_filled_eV": -11.552}}, "mechanism": "associative: the centre takes a new group, and the bond breaks afterwards", "lowest_path_found": [{"point": "the reactants' complex", "molecules": "Ge₂H₅O₆F + 4 H₂O", "free_energy_at_25_C_kJ_per_mol": {"ωB97M-V": 4.0, "PBE0-D3(BJ)": -4.9, "r²SCAN-D4": -6.8, "LC-ωPBE-D3(BJ)": 4.2, "ωB97M-V in C-PCM": 5.5}, "energy_without_thermal_terms_by_ωB97M-V_kJ_per_mol": -61.5, "centre": "Ge6", "centre's_charge": 1.84, "centre's_neighbours": [{"atoms": "Ge6–O5", "group": "O(Ge), which leaves", "length_ang": 1.759, "bond_order": 0.77, "charge": -0.94, "hydrogen_bonds_accepted": 0}, {"atoms": "Ge6–O7", "group": "OH", "length_ang": 1.761, "bond_order": 0.8, "charge": -0.85, "hydrogen_bonds_accepted": 1, "angle_from_the_leaving_atom": 113}, {"atoms": "Ge6–O8", "group": "OH", "length_ang": 1.753, "bond_order": 0.83, "charge": -0.88, "hydrogen_bonds_accepted": 0, "angle_from_the_leaving_atom": 115}, {"atoms": "Ge6–F9", "group": "F", "length_ang": 1.759, "bond_order": 0.63, "charge": -0.57, "hydrogen_bonds_accepted": 0, "angle_from_the_leaving_atom": 104}]}, {"point": "saddle 1", "what": "Between the two ends of its descents, Ge6–O12 forms.", "unstable_mode_per_cm": "86i", "that_mode_mostly_changes": ["Ge6–O12"], "free_energy_at_25_C_kJ_per_mol": {"ωB97M-V": 14.4, "PBE0-D3(BJ)": 13.2, "r²SCAN-D4": 7.6, "LC-ωPBE-D3(BJ)": 20.1, "ωB97M-V in C-PCM": 13.0}, "energy_without_thermal_terms_by_ωB97M-V_kJ_per_mol": -52.5, "centre": "Ge6", "centre's_charge": 1.83, "centre's_neighbours": [{"atoms": "Ge6–O5", "group": "O(Ge), which leaves", "length_ang": 1.76, "bond_order": 0.76, "charge": -0.93, "hydrogen_bonds_accepted": 0}, {"atoms": "Ge6–O7", "group": "OH", "length_ang": 1.763, "bond_order": 0.8, "charge": -0.86, "hydrogen_bonds_accepted": 0, "angle_from_the_leaving_atom": 114}, {"atoms": "Ge6–O8", "group": "OH", "length_ang": 1.761, "bond_order": 0.79, "charge": -0.84, "hydrogen_bonds_accepted": 1, "angle_from_the_leaving_atom": 116}, {"atoms": "Ge6–F9", "group": "F", "length_ang": 1.766, "bond_order": 0.61, "charge": -0.59, "hydrogen_bonds_accepted": 0, "angle_from_the_leaving_atom": 102}, {"atoms": "Ge6–O12", "group": "OH₂", "length_ang": 2.799, "bond_order": 0.09, "charge": -0.79, "hydrogen_bonds_accepted": 0, "angle_from_the_leaving_atom": 82}]}, {"point": "intermediate 1", "what": "an adduct", "molecules": "Ge₂H₇O₇F + 3 H₂O", "free_energy_at_25_C_kJ_per_mol": {"ωB97M-V": 1.7, "PBE0-D3(BJ)": 2.8, "r²SCAN-D4": -7.3, "LC-ωPBE-D3(BJ)": 5.7, "ωB97M-V in C-PCM": 7.9}, "energy_without_thermal_terms_by_ωB97M-V_kJ_per_mol": -71.1, "centre": "Ge6", "centre's_charge": 1.78, "centre's_neighbours": [{"atoms": "Ge6–O5", "group": "O(Ge), which leaves", "length_ang": 1.782, "bond_order": 0.72, "charge": -0.94, "hydrogen_bonds_accepted": 0}, {"atoms": "Ge6–O7", "group": "OH", "length_ang": 1.789, "bond_order": 0.76, "charge": -0.87, "hydrogen_bonds_accepted": 0, "angle_from_the_leaving_atom": 116}, {"atoms": "Ge6–O8", "group": "OH", "length_ang": 1.802, "bond_order": 0.71, "charge": -0.84, "hydrogen_bonds_accepted": 1, "angle_from_the_leaving_atom": 120}, {"atoms": "Ge6–F9", "group": "F", "length_ang": 1.842, "bond_order": 0.51, "charge": -0.64, "hydrogen_bonds_accepted": 0, "angle_from_the_leaving_atom": 93}, {"atoms": "Ge6–O12", "group": "OH₂", "length_ang": 1.998, "bond_order": 0.41, "charge": -0.7, "hydrogen_bonds_accepted": 0, "angle_from_the_leaving_atom": 94}]}, {"point": "saddle 2", "what": "Between the two ends of its descents, H25 moves from O7 to O13.", "unstable_mode_per_cm": "537i", "that_mode_mostly_changes": ["O7–H25", "O13–H25"], "free_energy_at_25_C_kJ_per_mol": {"ωB97M-V": -0.7, "PBE0-D3(BJ)": -2.4, "r²SCAN-D4": -16.8, "LC-ωPBE-D3(BJ)": 0.7, "ωB97M-V in C-PCM": -2.5}, "energy_without_thermal_terms_by_ωB97M-V_kJ_per_mol": -62.0, "note": "By ωB97M-V, with the thermal terms, it lies under a neighbouring minimum, and so is no barrier from that side.", "centre": "Ge6", "centre's_charge": 1.77, "centre's_neighbours": [{"atoms": "Ge6–O5", "group": "O(Ge), which leaves", "length_ang": 1.796, "bond_order": 0.69, "charge": -0.94, "hydrogen_bonds_accepted": 0}, {"atoms": "Ge6–O7", "group": "OH", "length_ang": 1.916, "bond_order": 0.51, "charge": -0.78, "hydrogen_bonds_accepted": 1, "angle_from_the_leaving_atom": 87}, {"atoms": "Ge6–O8", "group": "OH", "length_ang": 1.789, "bond_order": 0.76, "charge": -0.87, "hydrogen_bonds_accepted": 0, "angle_from_the_leaving_atom": 120}, {"atoms": "Ge6–F9", "group": "F", "length_ang": 1.883, "bond_order": 0.46, "charge": -0.64, "hydrogen_bonds_accepted": 0, "angle_from_the_leaving_atom": 90}, {"atoms": "Ge6–O11", "group": "OH", "length_ang": 1.811, "bond_order": 0.69, "charge": -0.85, "hydrogen_bonds_accepted": 1, "angle_from_the_leaving_atom": 119}], "other_changing_bonds": [{"atoms": "O7–H25", "length_ang": 1.247, "bond_order": 0.39}, {"atoms": "O13–H25", "length_ang": 1.175, "bond_order": 0.45}]}, {"point": "intermediate 2", "what": "an adduct", "molecules": "Ge₂H₆O₇F⁻ + H₃O⁺ + 2 H₂O", "free_energy_at_25_C_kJ_per_mol": {"ωB97M-V": 6.7, "PBE0-D3(BJ)": 5.8, "r²SCAN-D4": -8.4, "LC-ωPBE-D3(BJ)": 9.1, "ωB97M-V in C-PCM": 7.3}, "energy_without_thermal_terms_by_ωB97M-V_kJ_per_mol": -62.1, "centre": "Ge6", "centre's_charge": 1.76, "centre's_neighbours": [{"atoms": "Ge6–O5", "group": "O(Ge), which leaves", "length_ang": 1.802, "bond_order": 0.68, "charge": -0.94, "hydrogen_bonds_accepted": 0}, {"atoms": "Ge6–O7", "group": "OH", "length_ang": 1.881, "bond_order": 0.56, "charge": -0.83, "hydrogen_bonds_accepted": 1, "angle_from_the_leaving_atom": 88}, {"atoms": "Ge6–O8", "group": "OH", "length_ang": 1.794, "bond_order": 0.75, "charge": -0.88, "hydrogen_bonds_accepted": 0, "angle_from_the_leaving_atom": 121}, {"atoms": "Ge6–F9", "group": "F", "length_ang": 1.902, "bond_order": 0.44, "charge": -0.64, "hydrogen_bonds_accepted": 0, "angle_from_the_leaving_atom": 89}, {"atoms": "Ge6–O11", "group": "OH", "length_ang": 1.817, "bond_order": 0.68, "charge": -0.85, "hydrogen_bonds_accepted": 1, "angle_from_the_leaving_atom": 118}]}, {"point": "saddle 3", "what": "Between the two ends of its descents, H23 moves from O10 to O5.", "unstable_mode_per_cm": "504i", "that_mode_mostly_changes": ["O5–H23", "O10–H23"], "free_energy_at_25_C_kJ_per_mol": {"ωB97M-V": 9.2, "PBE0-D3(BJ)": 4.3, "r²SCAN-D4": -7.7, "LC-ωPBE-D3(BJ)": 8.4, "ωB97M-V in C-PCM": 4.9}, "energy_without_thermal_terms_by_ωB97M-V_kJ_per_mol": -47.3, "centre": "Ge6", "centre's_charge": 1.77, "centre's_neighbours": [{"atoms": "Ge6–O5", "group": "O(Ge), which leaves", "length_ang": 1.935, "bond_order": 0.47, "charge": -0.86, "hydrogen_bonds_accepted": 1}, {"atoms": "Ge6–O7", "group": "OH", "length_ang": 1.805, "bond_order": 0.7, "charge": -0.85, "hydrogen_bonds_accepted": 1, "angle_from_the_leaving_atom": 89}, {"atoms": "Ge6–O8", "group": "OH", "length_ang": 1.804, "bond_order": 0.7, "charge": -0.84, "hydrogen_bonds_accepted": 1, "angle_from_the_leaving_atom": 89}, {"atoms": "Ge6–F9", "group": "F", "length_ang": 1.861, "bond_order": 0.49, "charge": -0.64, "hydrogen_bonds_accepted": 0, "angle_from_the_leaving_atom": 179}, {"atoms": "Ge6–O12", "group": "OH", "length_ang": 1.793, "bond_order": 0.74, "charge": -0.87, "hydrogen_bonds_accepted": 0, "angle_from_the_leaving_atom": 87}], "other_changing_bonds": [{"atoms": "O5–H23", "length_ang": 1.224, "bond_order": 0.4}, {"atoms": "O10–H23", "length_ang": 1.19, "bond_order": 0.43}]}, {"point": "intermediate 3", "what": "an adduct", "molecules": "Ge₂H₇O₇F + 3 H₂O", "free_energy_at_25_C_kJ_per_mol": {"ωB97M-V": 9.1, "PBE0-D3(BJ)": 11.0, "r²SCAN-D4": 0.0, "LC-ωPBE-D3(BJ)": 13.4, "ωB97M-V in C-PCM": 8.8}, "energy_without_thermal_terms_by_ωB97M-V_kJ_per_mol": -58.1, "centre": "Ge6", "centre's_charge": 1.79, "centre's_neighbours": [{"atoms": "Ge6–O5", "group": "OH(Ge), which leaves", "length_ang": 2.032, "bond_order": 0.37, "charge": -0.8, "hydrogen_bonds_accepted": 0}, {"atoms": "Ge6–O7", "group": "OH", "length_ang": 1.797, "bond_order": 0.72, "charge": -0.84, "hydrogen_bonds_accepted": 1, "angle_from_the_leaving_atom": 86}, {"atoms": "Ge6–O8", "group": "OH", "length_ang": 1.784, "bond_order": 0.76, "charge": -0.87, "hydrogen_bonds_accepted": 0, "angle_from_the_leaving_atom": 89}, {"atoms": "Ge6–F9", "group": "F", "length_ang": 1.827, "bond_order": 0.53, "charge": -0.63, "hydrogen_bonds_accepted": 0, "angle_from_the_leaving_atom": 179}, {"atoms": "Ge6–O13", "group": "OH", "length_ang": 1.794, "bond_order": 0.72, "charge": -0.85, "hydrogen_bonds_accepted": 1, "angle_from_the_leaving_atom": 85}]}, {"point": "saddle 4", "what": "Between the two ends of its descents, Ge6–O5 breaks.", "unstable_mode_per_cm": "49i", "that_mode_mostly_changes": ["O5–Ge6"], "free_energy_at_25_C_kJ_per_mol": {"ωB97M-V": 19.4, "PBE0-D3(BJ)": 16.7, "r²SCAN-D4": 12.1, "LC-ωPBE-D3(BJ)": 23.0, "ωB97M-V in C-PCM": 18.3}, "energy_without_thermal_terms_by_ωB97M-V_kJ_per_mol": -44.2, "centre": "Ge6", "centre's_charge": 1.83, "centre's_neighbours": [{"atoms": "Ge6–O5", "group": "OH(Ge), which leaves", "length_ang": 2.756, "bond_order": 0.09, "charge": -0.85, "hydrogen_bonds_accepted": 0}, {"atoms": "Ge6–O7", "group": "OH", "length_ang": 1.79, "bond_order": 0.71, "charge": -0.81, "hydrogen_bonds_accepted": 2, "angle_from_the_leaving_atom": 82}, {"atoms": "Ge6–O8", "group": "OH", "length_ang": 1.764, "bond_order": 0.8, "charge": -0.86, "hydrogen_bonds_accepted": 0, "angle_from_the_leaving_atom": 70}, {"atoms": "Ge6–F9", "group": "F", "length_ang": 1.767, "bond_order": 0.61, "charge": -0.58, "hydrogen_bonds_accepted": 0, "angle_from_the_leaving_atom": 170}, {"atoms": "Ge6–O13", "group": "OH", "length_ang": 1.75, "bond_order": 0.84, "charge": -0.87, "hydrogen_bonds_accepted": 0, "angle_from_the_leaving_atom": 85}]}, {"point": "the products' complex", "molecules": "GeH₄O₄ + GeH₃O₃F + 3 H₂O", "free_energy_at_25_C_kJ_per_mol": {"ωB97M-V": 10.2, "PBE0-D3(BJ)": 2.4, "r²SCAN-D4": -0.3, "LC-ωPBE-D3(BJ)": 11.5, "ωB97M-V in C-PCM": 14.2}, "energy_without_thermal_terms_by_ωB97M-V_kJ_per_mol": -54.1, "centre": "Ge6", "centre's_charge": 1.84, "centre's_neighbours": [{"atoms": "Ge6–O5", "group": "OH(Ge), which leaves", "length_ang": 3.539, "bond_order": 0, "charge": -0.85, "hydrogen_bonds_accepted": 1}, {"atoms": "Ge6–O7", "group": "OH", "length_ang": 1.765, "bond_order": 0.78, "charge": -0.86, "hydrogen_bonds_accepted": 1}, {"atoms": "Ge6–O8", "group": "OH", "length_ang": 1.761, "bond_order": 0.81, "charge": -0.88, "hydrogen_bonds_accepted": 0}, {"atoms": "Ge6–F9", "group": "F", "length_ang": 1.759, "bond_order": 0.63, "charge": -0.58, "hydrogen_bonds_accepted": 0}, {"atoms": "Ge6–O13", "group": "OH", "length_ang": 1.759, "bond_order": 0.81, "charge": -0.88, "hydrogen_bonds_accepted": 0}]}], "barrier": {"at_25_C_kJ_per_mol": {"ωB97M-V": 19.4, "PBE0-D3(BJ)": 21.6, "r²SCAN-D4": 20.5, "LC-ωPBE-D3(BJ)": 23.0, "ωB97M-V in C-PCM": 18.3}, "range_over_the_methods_kJ_per_mol": 4.7, "that_range_as_percent_of_ωB97M-V's_barrier": 24, "by_ωB97M-V_it_runs": "from the separate reactants to saddle 4", "its_parts_by_ωB97M-V_kJ_per_mol": {"energy_in_a_vacuum": -44.2, "the_continuum": 0.0, "zero_point_energy": 11.1, "thermal_enthalpy": -4.7, "minus_T_times_entropy": 57.2}, "the_same_rise_by_the_structures'_B3LYP-D4_kJ_per_mol": 7.0}, "rates": [{"celsius": 25, "barrier_by_ωB97M-V_kJ_per_mol": 19.4, "log10_of_the_rate_per_second_in_pure_water": {"ωB97M-V": 9.4, "PBE0-D3(BJ)": 9.0, "r²SCAN-D4": 9.2, "LC-ωPBE-D3(BJ)": 8.8, "ωB97M-V in C-PCM": 9.6}}, {"celsius": 80, "barrier_by_ωB97M-V_kJ_per_mol": 30.2, "log10_of_the_rate_per_second_in_pure_water": {"ωB97M-V": 8.4, "PBE0-D3(BJ)": 8.8, "r²SCAN-D4": 9.5, "LC-ωPBE-D3(BJ)": 7.9, "ωB97M-V in C-PCM": 8.6}}, {"celsius": 160, "barrier_by_ωB97M-V_kJ_per_mol": 46.0, "log10_of_the_rate_per_second_in_pure_water": {"ωB97M-V": 7.4, "PBE0-D3(BJ)": 7.7, "r²SCAN-D4": 8.3, "LC-ωPBE-D3(BJ)": 7.0, "ωB97M-V in C-PCM": 7.5}}], "net_reaction": {"about": "That bond's reaction with the neutral reagent, between separate molecules in the continuum with no explicit water, each at 1 mol/L but for water, which is pure. Against eight measured equilibria, ωB97M-V's net reactions are 28 kJ/mol (109%) too favourable for the four in which HF replaces a borate's OH, and 6 (47%) off on average for the rest.", "smiles": "O + [OH][Ge]([OH])([OH])[O][Ge]([OH])([OH])[F] >> [OH][Ge]([OH])([OH])[F] + [OH][Ge]([OH])([OH])[OH]", "free_energy_at_25_C_kJ_per_mol": {"ωB97M-V": -7.9, "PBE0-D3(BJ)": -8.0, "r²SCAN-D4": -8.4, "LC-ωPBE-D3(BJ)": -7.7, "CCSD(T)": -7.2, "ωB97M-V in C-PCM": -3.8}, "energy_without_thermal_terms_by_ωB97M-V_kJ_per_mol": 12.9}, "starts_in_the_search": 11802, "series": ["Ge–OGe(OH)₃, with OH or F on the centre, in which what changes is the number of F groups on the centre", "M(OH)₂F–OM(OH)₃, in which what changes is the element M", "Ge(OH)₂F–OGe(OH)₃ with each etchant"], "structures_ang": {"the separate cluster": ["O -2.410 1.305 -0.679", "Ge -1.306 -0.068 -0.592", "O -0.067 -0.122 -1.870", "O -2.425 -1.432 -0.581", "O -0.328 -0.014 0.893", "Ge 1.420 -0.053 1.120", "O 2.001 1.114 2.296", "O 2.321 0.179 -0.370", "F 1.769 -1.657 1.758", "H -1.946 2.159 -0.701", "H -0.418 -0.167 -2.775", "H -1.972 -2.291 -0.551", "H 1.644 0.965 3.189", "H 1.718 0.082 -1.139"], "the reactants' complex": ["O -3.648 -0.276 -1.074", "Ge -1.889 -0.390 -0.991", "O -1.248 -1.124 -2.464", "O -1.362 1.280 -0.729", "O -1.461 -1.401 0.419", "Ge -0.011 -1.555 1.402", "O 0.351 -0.112 2.343", "O 1.394 -2.187 0.566", "F -0.408 -2.812 2.567", "O 2.415 1.408 1.311", "O -1.432 1.813 1.991", "O 1.434 -1.129 -1.913", "O 1.297 1.454 -1.136", "H -4.082 -1.142 -1.142", "H -0.263 -1.222 -2.394", "H -0.386 1.395 -0.903", "H -0.374 0.584 2.278", "H 1.461 -1.834 -0.365", "H 3.240 0.899 1.325", "H 1.749 0.828 1.749", "H -2.319 1.625 2.333", "H -1.508 1.717 1.012", "H 2.143 -1.356 -2.533", "H 1.510 -0.155 -1.736", "H 1.764 1.496 -0.257", "H 1.634 2.196 -1.661"], "saddle 1": ["O -2.896 2.596 0.332", "Ge -1.802 1.209 0.354", "O -0.308 1.548 1.290", "O -2.651 -0.209 0.955", "O -1.272 1.053 -1.323", "Ge -0.120 0.070 -2.220", "O 0.923 1.004 -3.292", "O 0.522 -1.341 -1.385", "F -1.171 -0.712 -3.406", "O 2.604 -0.928 0.250", "O 0.846 -0.855 2.305", "O 1.708 1.526 -0.680", "O -0.971 -2.307 0.723", "H -3.469 2.636 1.117", "H -0.435 2.209 1.991", "H -2.090 -1.031 0.899", "H 1.518 1.527 -2.719", "H 1.351 -1.188 -0.849", "H 2.088 -0.970 1.099", "H 3.344 -1.548 0.332", "H 0.207 -1.492 1.918", "H 0.470 0.017 2.060", "H 1.102 1.712 0.066", "H 2.271 0.795 -0.352", "H -1.278 -3.223 0.648", "H -0.492 -2.100 -0.114"], "intermediate 1": ["O -3.122 1.794 0.258", "Ge -1.794 0.628 0.427", "O -0.837 1.173 1.821", "O -2.497 -0.952 0.781", "O -0.867 0.650 -1.075", "Ge 0.596 -0.114 -1.749", "O 1.767 1.003 -2.512", "O 0.898 -1.867 -1.461", "F -0.232 -0.472 -3.355", "O 1.294 2.664 0.841", "O 0.970 -1.013 2.121", "O 1.683 0.180 -0.098", "O -0.521 -2.816 0.682", "H -3.729 1.567 -0.466", "H -0.122 1.794 1.546", "H -1.823 -1.681 0.749", "H 1.545 1.117 -3.450", "H 0.596 -2.371 -2.234", "H 1.955 3.071 1.424", "H 1.082 3.339 0.176", "H 0.440 -1.776 1.797", "H 0.305 -0.317 2.305", "H 1.435 -0.359 0.726", "H 1.646 1.130 0.199", "H -0.658 -3.775 0.681", "H -0.009 -2.598 -0.135"], "saddle 2": ["O 3.062 -1.656 0.498", "Ge 1.317 -1.483 0.218", "O 0.822 -2.762 -0.924", "O 0.484 -1.621 1.773", "O 0.885 -0.030 -0.677", "Ge 0.964 1.659 -0.072", "O -0.562 2.008 -1.176", "O 1.907 2.896 -0.956", "F 2.444 1.214 1.005", "O -1.732 0.010 1.682", "O 0.020 2.097 1.410", "O -1.494 -1.849 -2.214", "O -2.277 0.319 -0.916", "H 3.407 -0.823 0.867", "H 0.781 -3.645 -0.522", "H -0.369 -1.118 1.780", "H -0.929 2.899 -1.065", "H 2.801 2.960 -0.584", "H -2.392 0.053 2.391", "H -2.213 0.110 0.058", "H 0.604 2.078 2.186", "H -1.205 0.846 1.732", "H -0.709 -2.257 -1.781", "H -2.168 -2.545 -2.235", "H -1.463 1.153 -1.073", "H -1.987 -0.513 -1.405"], "intermediate 2": ["O 3.067 -1.632 0.476", "Ge 1.321 -1.460 0.198", "O 0.821 -2.747 -0.936", "O 0.492 -1.606 1.757", "O 0.878 -0.016 -0.702", "Ge 0.946 1.677 -0.091", "O -0.535 2.049 -1.189", "O 1.961 2.908 -0.912", "F 2.416 1.183 1.010", "O -1.740 0.025 1.645", "O 0.016 2.093 1.413", "O -1.512 -1.845 -2.168", "O -2.276 0.274 -0.899", "H 3.403 -0.791 0.836", "H 0.798 -3.631 -0.535", "H -0.364 -1.113 1.764", "H -0.876 2.949 -1.073", "H 2.844 2.928 -0.509", "H -2.424 0.078 2.330", "H -2.188 0.092 0.092", "H 0.607 2.046 2.182", "H -1.203 0.858 1.707", "H -0.719 -2.257 -1.751", "H -2.192 -2.536 -2.175", "H -1.571 1.042 -1.079", "H -1.971 -0.570 -1.392"], "saddle 3": ["O 2.428 1.781 -1.729", "Ge 1.928 0.587 -0.516", "O 2.988 -0.831 -0.495", "O 1.985 1.509 0.982", "O 0.263 0.019 -0.863", "Ge -0.499 -1.757 -0.770", "O 1.022 -2.415 -1.486", "O -0.603 -1.599 1.024", "F -1.247 -3.459 -0.697", "O -1.400 1.766 -0.945", "O -1.785 2.364 1.544", "O -1.827 -1.152 -1.811", "O -0.016 0.546 2.527", "H 2.627 1.375 -2.589", "H 2.476 -1.593 -0.862", "H 1.320 1.169 1.637", "H 0.997 -3.385 -1.506", "H -0.996 -2.392 1.420", "H -1.590 2.036 0.020", "H -2.213 1.360 -1.293", "H -1.475 3.257 1.758", "H -1.161 1.749 2.009", "H -0.578 0.907 -0.915", "H -2.480 -1.858 -1.945", "H -0.244 -0.291 2.042", "H 0.081 0.307 3.461"], "intermediate 3": ["O 2.873 -0.556 1.447", "Ge 1.772 0.030 0.197", "O 2.121 1.708 -0.187", "O 1.773 -0.945 -1.289", "O 0.138 -0.097 0.959", "Ge -1.094 -1.712 0.970", "O -2.062 -0.838 -0.266", "O -1.416 -1.419 2.700", "F -2.178 -3.183 0.963", "O -1.094 2.134 1.016", "O -0.101 2.611 -1.469", "O -0.668 0.165 -2.453", "O 0.364 -2.616 0.445", "H 3.782 -0.675 1.124", "H 1.387 2.126 -0.711", "H 1.385 -1.815 -1.055", "H -2.843 -1.362 -0.511", "H -0.872 -0.688 3.035", "H -0.826 2.487 0.131", "H -0.708 2.742 1.665", "H -0.173 3.334 -2.110", "H -0.358 1.773 -1.943", "H -1.214 -0.194 -1.715", "H 0.203 -0.253 -2.309", "H -0.361 0.808 1.025", "H 0.171 -3.562 0.342"], "saddle 4": ["O 2.074 -1.311 -0.835", "Ge 2.096 0.019 0.331", "O 3.574 -0.272 1.268", "O 2.227 1.631 -0.382", "O 0.627 -0.142 1.330", "Ge -1.415 -1.924 0.831", "O -0.607 -2.016 -0.764", "O -0.458 -2.481 2.205", "F -2.612 -3.221 0.747", "O -1.152 1.847 1.180", "O -0.230 2.358 -1.295", "O -1.004 0.108 -2.553", "O -2.454 -0.524 0.987", "H 1.154 -1.656 -0.909", "H 3.785 0.462 1.868", "H 1.364 1.946 -0.760", "H -0.793 -2.858 -1.217", "H 0.232 -1.806 2.359", "H -0.909 2.212 0.292", "H -1.410 2.591 1.744", "H -0.534 1.569 -1.821", "H -0.370 3.137 -1.855", "H -0.868 -0.640 -1.931", "H -0.429 -0.088 -3.308", "H 0.116 0.703 1.420", "H -2.004 0.357 1.067"], "the products' complex": ["O 1.430 1.211 -1.618", "Ge 1.827 1.250 0.099", "O 2.612 -0.235 0.703", "O 3.026 2.531 0.367", "O 0.405 1.404 1.146", "Ge -1.720 -1.422 1.294", "O -1.087 -1.974 -0.258", "O -0.485 -0.833 2.402", "F -2.405 -2.810 2.130", "O -1.918 1.769 -0.190", "O 1.466 -2.633 -0.057", "O -0.977 0.065 -2.077", "O -3.107 -0.367 1.049", "H 0.567 0.758 -1.814", "H 3.559 -0.269 0.484", "H 2.806 3.353 -0.101", "H -0.123 -2.260 -0.194", "H -0.073 -0.011 2.023", "H -2.293 2.629 -0.435", "H -1.692 1.305 -1.032", "H 1.854 -2.881 -0.911", "H 1.912 -1.791 0.195", "H -1.274 -0.174 -2.967", "H -1.064 -0.747 -1.518", "H -0.426 1.649 0.654", "H -2.818 0.482 0.626"]}, "run_times": ["search by a learned potential (OrbMol-v2) plus a model of solvation (26 atoms): 881 s on 32 vCPUs (AMD EPYC).", "convergence of saddles, with the descents to their ends, by B3LYP-D4 in C-PCM water, in PySCF, 4 runs (26 atoms): 629 to 1,067 s each on 16 vCPUs (AMD EPYC, Intel Xeon).", "relaxation of the lowest candidates by B3LYP-D4 in C-PCM water, in PySCF, 5 runs (26 atoms): 406 to 723 s each on 16 vCPUs (AMD EPYC, Intel Xeon).", "vibrations by B3LYP-D4 in C-PCM water, in PySCF, 9 runs (26 atoms): 606 to 812 s each on 32 vCPUs (AMD EPYC, Intel Xeon).", "search by a learned potential (OrbMol-v2) plus a model of solvation, 2 runs (12 to 14 atoms): 119 to 287 s each on 16 vCPUs (AMD EPYC).", "relaxation of the lowest candidates by B3LYP-D4 in C-PCM water, in PySCF (14 atoms): 239 s on 8 vCPUs (AMD EPYC).", "vibrations by B3LYP-D4 in C-PCM water, in PySCF (14 atoms): 208 s on 16 vCPUs (AMD EPYC).", "relaxation of the lowest candidates by B3LYP-D4 in C-PCM water, in PySCF, 4 runs (3 to 12 atoms): 17 to 133 s each on 4 vCPUs (AMD EPYC, Intel Xeon).", "vibrations by B3LYP-D4 in C-PCM water, in PySCF, 4 runs (3 to 12 atoms): 7 to 235 s each on 4 vCPUs (AMD EPYC, Intel Xeon).", "search by a learned potential (OrbMol-v2) plus a model of solvation, 3 runs (3 to 9 atoms): 10 to 198 s each on 4 vCPUs (AMD EPYC, Intel Xeon).", "def2-TZVPD single points in PySCF, in four functionals in SMD water, and in ωB97M-V also in C-PCM and a vacuum, 9 runs (26 atoms): 495 to 793 s each on 8 vCPUs (AMD EPYC, Intel Xeon).", "def2-TZVPD single points in PySCF, in four functionals in SMD water, and in ωB97M-V also in C-PCM and a vacuum, 5 runs (3 to 14 atoms): 18 to 388 s each on 4 vCPUs (AMD EPYC)."]}